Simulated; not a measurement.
{"formula": "La2Fe2Ga", "space_group": "Immm", "property": "plasma frequency and Fermi velocity", "method": {"name": "r²SCAN", "program": "The DFT code and BoltzTraP2 26.3.1", "known_error": "In our tests on 28 metals, its plasma frequencies missed the measured ones by 13% in the median and were mostly too high, most of all in the magnets Fe and FeSn, at 1.7 and 2.6 times the measured."}, "notes": ["BoltzTraP2 interpolated the bands from 2045 irreducible k-points. The sums over the Fermi surface are at 300 K, without spin–orbit coupling, averaged over magnetic domains. The plasma frequency is Drude's, unscreened. All electrons are taken to have one mean free path λ, which isn't calculated. Correlations that make electrons heavier are left out.", "These are the figures of the magnetic order that is given, and can change much with that order.", "The remaining notes are on the crystal's structure and ground state.", "r²SCAN puts the magnetic metals Cr, Fe and Co too low in energy beside many of their compounds, so one that has been made can seem unstable, most of all where that element is among its competing phases.", "r²SCAN can give a metal moments that are too large, or that the real one lacks, and can choose the wrong order."], "caution": "The crystal's structure or ground state is in some doubt; see the notes after the results.", "values": {"plasma_frequency_eV": 1.89, "rms_fermi_velocity_1e5_m_per_s": 2.04, "resistivity_times_mean_free_path_1e-16_ohm_m2": 30.6, "lowest_plasma_frequency_eV": 1.66, "highest_plasma_frequency_eV": 2.14, "resistivity_times_mean_free_path_along_best_axis_1e-16_ohm_m2": 24.3, "resistivity_times_mean_free_path_along_worst_axis_1e-16_ohm_m2": 41.1}, "structure": {"cell": {"a": 4.331, "b": 5.403, "c": 9.531}, "sites": [["La", "4i", 0, 0, 0.3083], ["Fe", "4g", 0, 0.2611, 0], ["Ga", "2b", 0, 0.5, 0.5]], "relaxed_in": "r²SCAN", "starting_structure": "a guess, made by putting other elements into a known structure and scaling its cell"}, "ground_state": {"method": "r²SCAN", "program": "dft", "energy_above_hull_meV_per_atom": 218, "magnetic_order": "antiferromagnetic"}, "notes_on_the_results": {"notes": ["The plasma frequency is 2.14 eV along c, 1.83 along a and 1.66 along b, with a root mean square of 1.89. On their own k-mesh, these sums have 0.73 states per eV and atom at the Fermi level.", "The resistivity times λ is 24.3 × 10⁻¹⁶ Ω m² along c, 30.8 along a and 41.1 along b, with a harmonic mean of 30.6.", "The remaining notes are on the crystal's structure and ground state.", "In its magnetic order, a distortion strains the crystal by up to 0.5%, which is averaged out in the structure that is given."]}, "run_times": {"this_property": ["r²SCAN single point with band energies, 10 runs (10 atoms, 432 k-points, spin-polarised): from 34 s (bands at 109 k-points) to 72 s (bands at 681 k-points) on 16 vCPUs, summing to 8.2 min.", "BoltzTraP2, band interpolation and Boltzmann transport, 4 runs (10 atoms): from 3 s (12 bands, 109 irreducible k-points) to 22 s (12 bands, 2,045 irreducible k-points) on 4 vCPUs (AMD EPYC), summing to 33 s.", "Together these used 2.2 vCPU-hours."]}}